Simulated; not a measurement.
{"formula": "NiAu5", "space_group": "Cmmm", "property": "Bader charges", "method": {"name": "r²SCAN, with Bader's analysis of the density", "program": "our DFT code", "known_error": "In our tests on over 100 crystals, our DFT code's and VASP's mean charges of an element differed by 0.01 e in the median, and by about 0.3 e at most, in perchlorates, where our DFT code's match a calculation with all the electrons."}, "notes": ["A Bader charge is not an oxidation state: in a salt it's usually smaller, and in an alloy it also counts how the atoms share the space.", "Our own script averages the atoms' charges, and gives any maximum of the density on a bond between two like atoms of a non-metal or metalloid to those atoms.", "Electrons between the atoms, as in an electride, count as an atom's unless the density has a maximum there.", "The values leave out spin–orbit coupling."], "caution": "The crystal's structure or ground state is in some doubt; see the notes after the results.", "structure": {"cell": {"a": 4.084, "b": 12.153, "c": 3.965}, "sites": [["Ni", "2a", 0, 0, 0], ["Au", "2c", 0.5, 0, 0.5], ["Au", "4i", 0, 0.3376, 0], ["Au", "4j", 0, 0.1598, 0.5]], "relaxed_in": "r²SCAN", "starting_structure": "a calculated one from the Alexandria database"}, "values": {"mean_charges_e": {"Ni": 0.42, "Au": -0.08}, "mean_basin_volumes_Å3": {"Ni": 11.4, "Au": 17.4}}, "ground_state": {"method": "r²SCAN", "program": "our DFT code", "energy_above_hull_meV_per_atom": 66, "magnetic_order": "antiferromagnetic", "kind_of_order_is_decided_in_this_method": false}, "notes_on_the_results": {"notes": ["The remaining notes are on the crystal's structure and ground state.", "The magnetic order is undecided, since the lowest states are too close to rank with confidence. Only some starts reach its moments, and DFT often gives such a metal moments that the real one lacks, so this one's may not be real."]}, "run_times": {"this_property": ["Our DFT code, r²SCAN single point with Bader charges, 2 runs (12 atoms, 486 k-points, spin-polarised): 2.2 to 4.7 min each on 16 vCPUs (Intel Xeon)."]}}